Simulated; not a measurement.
{"formula": "TaS3", "space_group": "C2/m", "property": "one free layer's structure and bands, and the energy to peel it off the crystal", "method": {"name": "r²SCAN+rVV10", "program": "dft", "known_error": "In our tests its exfoliation energies lay within the wide scatter of measurements for three crystals and 35% under the one measurement for a fourth, and of gapless layers only graphene has been compared, whose work function it put 0.3 eV too low."}, "notes": ["The layer's values leave out spin–orbit coupling.", "The shortest contact between the crystal's layers is S–S.", "The layer was relaxed with about 14 Å of vacuum between its images, keeping its symmetry, and wasn't tested for distortions or unstable vibrations. Its cell is converged to about 0.3% by its stress, with any steps made between relaxations in fixed cells.", "The space group and the ground state are the bulk crystal's, as are the sizes of the errors in the later notes, though their warnings about the method hold for the layer too."], "values": {"exfoliation_energy_meV_per_Å2": 20.1, "exfoliation_energy_meV_per_atom": 42, "layer_band_gap_eV": 0.0, "layer_states_at_fermi_level_per_eV_per_atom": 0.1, "layer_work_function_eV": 4.71, "layer_magnetic_order": "none", "layer_thickness_between_outermost_nuclei_Å": 7.41, "layer_strain_when_freed_percent": {"least": -0.5, "greatest": 0.1}, "layer_spacing_in_the_crystal_Å": 9.28, "shortest_contact_between_layers_Å": 3.54}, "structure": {"free_layer": {"layer_group_in_its_standard_setting": "pmmn", "cell": {"a": 3.351, "b": 15.1, "gamma": 90.0}, "columns": ["element", "x", "y", "height_Å"], "atoms": [["Ta", 0.75, 0.001, -1.837], ["Ta", 0.75, 0.499, -1.837], ["Ta", 0.25, 0.75, -1.487], ["Ta", 0.75, 0.25, 1.487], ["Ta", 0.25, 0.501, 1.837], ["Ta", 0.25, 0.999, 1.837], ["S", 0.25, 0.0134, -3.706], ["S", 0.25, 0.4866, -3.706], ["S", 0.75, 0.6571, -2.76], ["S", 0.75, 0.8429, -2.76], ["S", 0.25, 0.1206, -2.386], ["S", 0.25, 0.3794, -2.386], ["S", 0.25, 0.58, -0.461], ["S", 0.25, 0.92, -0.461], ["S", 0.25, 0.25, -0.307], ["S", 0.75, 0.75, 0.307], ["S", 0.75, 0.08, 0.461], ["S", 0.75, 0.42, 0.461], ["S", 0.75, 0.6206, 2.386], ["S", 0.75, 0.8794, 2.386], ["S", 0.25, 0.1571, 2.76], ["S", 0.25, 0.3429, 2.76], ["S", 0.75, 0.5134, 3.706], ["S", 0.75, 0.9866, 3.706]], "relaxed_in": "r²SCAN+rVV10"}, "bulk_crystal": {"cell": {"a": 20.053, "b": 3.348, "c": 15.174, "beta": 112.28}, "sites": [["Ta", "4i", 0.151, 0, 0.4506], ["Ta", "4i", 0.1511, 0, 0.9511], ["Ta", "4i", 0.3275, 0, 0.7882], ["S", "4i", 0.1033, 0, 0.269], ["S", "4i", 0.103, 0, 0.085], ["S", "4i", 0.2741, 0, 0.592], ["S", "4i", 0.269, 0, 0.26], ["S", "4i", 0.2738, 0, 0.9315], ["S", "4i", 0.3805, 0, 0.1831], ["S", "4i", 0.3794, 0, 0.4461], ["S", "4i", 0.4493, 0, 0.109], ["S", "4i", 0.45, 0, 0.589]], "relaxed_in": "r²SCAN+rVV10", "starting_structure": "a measured one from the Crystallography Open Database"}}, "ground_state": {"method": "r²SCAN+rVV10", "program": "dft", "energy_above_hull_meV_per_atom": 0, "magnetic_order": "none"}, "run_times": {"this_property": ["r²SCAN+rVV10 single point, 10 runs (24 atoms): from 25 s (68 k-points, cell with vacuum) to 3.8 min (68 k-points, spin-polarised, cell with vacuum) on 16 vCPUs (AMD EPYC), summing to 19 min.", "r²SCAN+rVV10 relaxation in a fixed cell, 4 runs (24 atoms, 68 k-points, cell with vacuum): from 85 s (5 steps) to 4.5 min (6 steps) on 16 vCPUs (AMD EPYC), summing to 13 min.", "r²SCAN+rVV10 single point with band energies (24 atoms, 68 k-points, bands at 76 k-points, cell with vacuum): 2.1 min on 16 vCPUs (AMD EPYC).", "Together these used 9.0 vCPU-hours."]}}